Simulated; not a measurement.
{"material": "Fm-3m SrF₂(111) on Pm-3m RuAl(111)", "what": "A dielectric film's permittivity, and the inverse capacitance of its ideal interface, calculated in r²SCAN+rVV10", "check_against_measurements": "The interface capacitance from this method failed its check against measurements, so it is only an ideal, abrupt interface's and shouldn't be taken for a real device's. On six measured capacitors it did worse than guessing, being about 60 m²/F too low for two of amorphous Al₂O₃, for which sapphire stood in, and from 7 too low to 9 too high for the others. The permittivities were far better than guessing, but also missed the bars that were set beforehand: the static one through a few crystals with soft modes, and the electronic one narrowly.", "cell": {"method": "Both lattices are from r²SCAN+rVV10 in VASP, and the electrode is strained to fit the film. This is the pair's smallest fit, whose faces needn't be those that would grow. The learned potential PET-MAD, with D3's dispersion, relaxed 32 placings and chose the endings and how the two lie. r²SCAN+rVV10 in our DFT code then relaxed the stack to 0.01 eV/Å, within any symmetry that it nearly had, and with the electrode's last 3 Å held where that potential left it. The DFT runs have no spin. It wasn't searched for unstable modes, and nothing tests whether the two would react.", "film": {"bulk_lattice_lengths_A": [5.774, 5.774, 5.774], "atoms": 21, "thickness_between_outer_atoms_A": 21.5, "plane_at_the_interface_before_relaxing": "1 F"}, "electrode": {"bulk_lattice_lengths_A": [2.979, 2.979, 2.979], "atoms": 12, "thickness_between_outer_atoms_A": 9.5, "plane_at_the_interface_before_relaxing": "1 Al", "strain_in_the_plane": "−3.1% and −3.1%"}, "shortest_distance_across": "1.92 Å, from the electrode's Al to the film's F"}, "definitions": "The permittivity is along the film's normal. For a film of thickness t, 1/C per area is t/(ε ε₀) plus this one interface's inverse capacitance, and a capacitor's other interface adds its own. t counts from where the film would begin if all its atoms had the density of its middle, and each Å by which that plane is moved into the film adds 11.29/ε m²/F. A negative value only means that the film acts thinner than t. The added oxide thickness is the same quantity in Å of SiO₂. The electrode's imperfect screening is included. A small part of that, the Fermi level's rise within its bands, was worked out from its levels outside the program. Here t counts from 1.00 Å above the electrode's highest atom. Our DFT code's own output counts t from the input's dielectric_boundary, midway between the two sides, and lacks that small part, so it prints another value.", "with_relaxed_ions": {"method": "r²SCAN+rVV10, on 7×7 k-points with 0.15 eV of Gaussian smearing. A charged sheet over the film draws in 3×10¹² electrons per cm², and the values come from a straight line through the potential's change in the film. The ions relax in its field, at 0 K, with the film free along its normal and in shear but clamped in its plane. Constant forces cancel those that the first relaxation left.", "program": "Our DFT code (PAW, 500 eV)", "known_error": "The permittivity was a median of 4% from measurements at room temperature, on 39 crystals, but four of the five measured above 30 came out 18 to 110% too high. The inverse capacitance failed its check, and in trials on about 40 stacks a thicker film, a tighter relaxation or an electrode's finer k-mesh moved it by up to 0.8 m²/F, but for one that then fell into another structure.", "errors_from_the_lines_bend_and_any_leak_alone": {"permittivity": 0.002, "inverse_capacitance_m2_per_F": 0.007}, "static_permittivity": 6.39, "inverse_interface_capacitance_m2_per_F": -1.2, "added_oxide_thickness_A": -0.4}, "with_frozen_ions": {"method": "r²SCAN+rVV10, on 7×7 k-points with 0.15 eV of Gaussian smearing. A charged sheet over the film draws in 3×10¹² electrons per cm², and the values come from a straight line through the potential's change in the film. The ions are frozen.", "program": "Our DFT code (PAW, 500 eV)", "known_error": "The permittivity was 5% too high on average, against 36 measured crystals. This inverse capacitance wasn't compared with measurements. A k-mesh twice as fine moved it by up to 0.3 m²/F on ten electrodes. VASP repeated it within 0.5 on five of the six stacks that had a value in both codes.", "errors_from_the_lines_bend_and_any_leak_alone": {"permittivity": 0.001, "inverse_capacitance_m2_per_F": 0.04}, "electronic_permittivity": 2.18, "inverse_interface_capacitance_m2_per_F": -1.3, "added_oxide_thickness_A": -0.5}, "bulk_crystal": {"method": "The dielectric response of the film's bulk crystal in r²SCAN+rVV10, along the film's normal, at 0 K and in a fixed cell", "program": "our DFT code", "known_error": "Against measurements, the electronic value was 5% too high on average (41 crystals). The static one was a median of 5% off (43), but up to 60% too high where a mode is soft, and over three times too high in rutile.", "pressure_at_this_lattice_GPa": -0.4, "static_permittivity": 6.49, "electronic_permittivity": 2.18}, "structure": {"about": "As relaxed above. The first 21 atoms are the film's.", "cell_in_the_plane_A": [[4.083, 0.0], [-2.041, 3.536]], "symbols": "F Sr F F Sr F F Sr F F Sr F F Sr F F Sr F F Sr F Ru Al Ru Al Ru Al Ru Al Ru Al Ru Al", "positions_A": "0.00 2.35 38.92; -2.04 3.53 38.12; 2.04 1.18 37.28; 0.00 0.00 35.65; 2.04 1.18 34.81; 0.00 2.35 33.98; 2.04 1.18 32.31; 0.00 2.35 31.48; 0.00 0.00 30.65; 0.00 2.35 28.99; 0.00 0.00 28.16; 2.04 1.18 27.33; 0.00 0.00 25.67; 2.04 1.18 24.84; 0.00 2.35 24.01; 2.04 1.18 22.34; 0.00 2.35 21.52; 2.04 3.53 20.69; 0.00 2.35 19.02; 2.04 3.53 18.19; 2.04 1.18 17.44; 0.00 2.35 6.00; 2.04 3.53 6.77; 2.04 1.18 7.60; 0.00 2.35 8.51; 2.04 3.53 9.37; 2.04 1.18 10.25; 0.00 2.35 11.12; 2.04 3.53 12.00; 2.04 1.18 12.90; 0.00 2.35 13.74; 2.04 3.53 14.63; 2.04 1.18 15.53"}, "run_times": ["structure search with the learned potential PET-MAD and D3 (33 atoms): 111 s on 16 vCPUs (AMD EPYC).", "r²SCAN+rVV10 relaxation of the stack in our DFT code (33 atoms): 37 s on 16 vCPUs (AMD EPYC).", "r²SCAN+rVV10 gating of the stack with frozen ions in our DFT code (33 atoms): 56 s on 16 vCPUs (AMD EPYC).", "r²SCAN+rVV10 gating of the stack with relaxed ions in our DFT code (33 atoms): 190 s on 16 vCPUs (AMD EPYC).", "r²SCAN+rVV10 dielectric response of the bulk crystal in our DFT code (3 atoms): 11 s on 16 vCPUs (AMD EPYC)."]}